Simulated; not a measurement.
{"formula": "La2GaGe", "space_group": "Amm2", "property": "orbital make-up of the electronic states", "method": {"name": "r²SCAN, with Löwdin's projections of the states", "program": "our DFT code", "known_error": "In our tests on 61 crystals, our DFT code and VASP agreed within 0.05 eV on a centre and 1 point on a share nine times in ten, but another choice of orbitals often changes a share by 10 to 60% of itself, and typically moves a centre by 0.1 eV, or by 0.3 for an early metal's d and 0.7 for a metal's p."}, "notes": ["Our DFT code projects the states on free atoms' orbitals, made orthogonal by Löwdin's method, and our own script averages over energy, so counts and shares are approximate.", "A shell's centre is the mean energy of the middle 80% of its filled states, over all its element's atoms, and its marks are the means around their 10% and 90% points. Its count includes its share of the bonds, so a formally empty shell has one too.", "Energies are from the Fermi level, and states are counted down to −12 eV, or −17 for La 5d, Ga 4s, Ga 4p, Ge 4s and Ge 4p. A shell may have gaps between its marks, so its centre is a mean and needn't be a level. Weight in a distant band can pull a mark far out, and the centre too.", "Densities of states are of both spins, and are converged to about 5%, except beside narrow peaks and in dips. Those at the Fermi level are averaged over about 0.1 eV, so beside a steep edge they take in its tail.", "The rest of the states lies in shells that aren't named, such as most elements' outer s, or in no orbital, as between the atoms. Most metals' empty p shells aren't projected on, so their neighbours' counts and shares take in part of that weight.", "The d shell of La is wide enough to take in part of the neighbours' states, so its weight in the filled states and at the Fermi level can be too high.", "The f shell of La is empty in the free atom, so its count is mixed in from other states, and its weight in the filled states and at the Fermi level depends much on the projection.", "The remaining notes are on the crystal's structure and ground state.", "r²SCAN can give a metal moments that are too large, or that the real one lacks, and can choose the wrong order."], "caution": "The crystal's structure or ground state is in some doubt; see the notes after the results.", "values": {"filled_shells": {"La 5d": {"electrons_per_atom": 2.1, "centre_eV": -1.62, "lower_mark_eV": -6.0, "upper_mark_eV": -0.3}, "La 4f": {"electrons_per_atom": 0.1, "centre_eV": -1.29, "lower_mark_eV": -4.2, "upper_mark_eV": -0.2}, "Ga 4s": {"electrons_per_atom": 1.1, "centre_eV": -5.91, "lower_mark_eV": -8.9, "upper_mark_eV": -3.2}, "Ga 4p": {"electrons_per_atom": 2.1, "centre_eV": -1.76, "lower_mark_eV": -6.2, "upper_mark_eV": -0.5}, "Ge 4s": {"electrons_per_atom": 1.3, "centre_eV": -8.22, "lower_mark_eV": -9.2, "upper_mark_eV": -5.0}, "Ge 4p": {"electrons_per_atom": 2.9, "centre_eV": -2.08, "lower_mark_eV": -4.9, "upper_mark_eV": -1.0}}, "states_at_the_fermi_level_per_eV_per_atom": 0.46, "mean_states_per_eV_per_atom_in_ranges_from_the_fermi_level": {"−1.5 to 0 eV": 0.79, "−0.3 to 0 eV": 0.56, "0 to 0.3 eV": 0.47, "0 to 1.5 eV": 0.7}, "shares_at_the_fermi_level_percent": {"La 5d": 69, "Ga 4p": 13, "La 4f": 6, "Ge 4p": 5, "Ga 4s": 1, "the rest": 6}, "states_at_the_fermi_level_per_eV_per_atom_of_its_element": {"La 5d": 0.63, "La 4f": 0.052, "Ga 4s": 0.011, "Ga 4p": 0.24, "Ge 4s": 0.006, "Ge 4p": 0.094}}, "structure": {"cell": {"a": 4.193, "b": 4.58, "c": 11.493}, "sites": [["La", "2a", 0, 0, 0], ["La", "2b", 0.5, 0, 0.2822], ["Ga", "2a", 0, 0, 0.7107], ["Ge", "2b", 0.5, 0, 0.5706]], "relaxed_in": "r²SCAN", "starting_structure": "a calculated one from the Open Quantum Materials Database"}, "ground_state": {"method": "r²SCAN", "program": "our DFT code", "energy_above_hull_meV_per_atom": 25, "magnetic_order": "ferromagnetic", "kind_of_order_is_decided_in_this_method": false}, "notes_on_the_results": {"notes": ["Within 1.5 eV of the Fermi level the density of states, per eV and atom and averaged over about 0.1 eV, is highest (1.11) at −1.35 eV. It stays above half of that from −2.63 to −0.18 eV, which reaches beyond those 1.5 eV. Within 1.5 eV of the Fermi level it is lowest (0.44) at +0.05 eV.", "The remaining notes are on the crystal's structure and ground state.", "The magnetic order is undecided, since a rougher run with opposed spins, which are slight within the atomic spheres, ended near or below parallel spins and wasn't followed up."]}, "run_times": {"this_property": ["Our DFT code, r²SCAN single point with density of states (4 atoms, 576 k-points, 16×16×16 k-mesh for the density of states, spin-polarised): 63 s on 16 vCPUs (AMD EPYC)."]}}